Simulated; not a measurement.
{"property": "migration barrier, by several methods", "host": "WS2", "host_structure": "bulk 2H", "defect": "interstitial Fe", "charge": 0, "unpaired_electrons": 2, "definition": "The highest point of the lowest path that was found on which the guest can travel without end in at least one direction, counted from the defect's lowest form (a form is a relaxed local minimum), at a fixed charge and spin. As for diffusion in equilibrium, the path needn't pass through that form, though a guest that starts there has to get out of it first. The guest may take a host atom's site while that atom stays beside it (within 3.3 Å for the lowest form, unless the path has a lower one, and about 4.7 Å on the way, or 0.3 Å more in the larger cell). It leaves out the energy to form the defect, and any trapping at others. That path is r²SCAN's, for travel within the (0 0 1) plane. A rough first look in r²SCAN tried the charges +3, +2, +1 and 0, and set aside +3, for which it had no lowest form that held its carriers. This one was taken as the lowest of the rest over part of the gap. It needn't be the stable one at a given Fermi level.", "in_every_method": "The structures are r²SCAN's, in fixed supercells on the host's measured lattice (Schutte et al., 1987, doi:10.1016/0022-4596(87)90057-0), and the other methods' values are at those. A method shares the doubts of those that it builds on. There is no zero-point, thermal or spin–orbit term, and the two functionals have no added dispersion term. The number of unpaired electrons is held.", "check_against_measurements": "Only the two functionals were set against measurements of anything like this defect. The search can miss a lower form or path, which no later method would mend, and a measured barrier can include trapping or be along a harder direction.", "methods": [{"method": "r²SCAN", "program": "dft", "how": "Plane-wave PAW DFT, on the host's measured lattice (Schutte et al., 1987, doi:10.1016/0022-4596(87)90057-0), with the supercell fixed and all atoms free, but for one far atom in each layer, whose two coordinates along the layer were fixed to keep the layers in register. Forms were relaxed from many starts and joined by climbing-image elastic bands, in r²SCAN at 420 eV, in 72 sites with one mean-value k-point. The search then went on from its low forms and hops in 192 sites with one mean-value k-point. In all it took 165 relaxations and 118 bands in r²SCAN. r²SCAN's barrier is from single points on the deciding structures, at 520 eV with 2×2×2 k-points. Those runs were made earlier, and aren't among the times below.", "known_error": "It missed 10 loosely measured barriers of interstitials, most in nitrides, by 0.43 eV on average (at worst 1.15 too low).", "barrier_eV": 0.71}, {"method": "HSE06", "program": "dft", "how": "r²SCAN's value, plus the change from r²SCAN to HSE06 in self-consistent single points, in 72 sites at 520 eV with one mean-value k-point.", "known_error": "With its own structures it did about as well as r²SCAN on those.", "barrier_eV": 0.5}, {"method": "RPA+ on r²SCAN's orbitals", "program": "dft", "how": "r²SCAN's value, plus the change from r²SCAN to exact exchange with random-phase correlation and a local short-range correction, evaluated once on r²SCAN's orbitals. That is for the whole cell of 72 sites at 500 eV, without the cores' correlation, at the one k-point (½, ½, 0).", "known_error": "It wasn't checked on this sort of defect, and was no nearer than r²SCAN to other guests' measured barriers. Another k-point moved its change by up to 0.24 eV in a test with a small gap, and by 0.03 or less in four others.", "doubts": ["Some of these results are doubtful; see the notes after them."], "barrier_eV": 0.59, "each_run_with_its_scf": ["41.4 minutes on 32 vCPUs, with 30 GiB", "48.3 minutes on 32 vCPUs, with 30 GiB"], "notes_on_the_results": {"doubts": ["r²SCAN's gap at that k-point is only 0.49 eV in one structure, and the RPA is unsure at small gaps."]}}, {"method": "RPA+ on HSE06's orbitals", "program": "dft", "how": "HSE06's value, plus the change from HSE06 to exact exchange with random-phase correlation and a local short-range correction, evaluated once on HSE06's orbitals. That is for the whole cell of 72 sites at 500 eV, without the cores' correlation, at the one k-point (½, ½, 0).", "known_error": "It wasn't checked on this sort of defect, and was no nearer than r²SCAN to other guests' measured barriers. Other k-points moved its change by up to 0.05 eV in five hops in Si and Ge.", "doubts": ["Some of these results are doubtful; see the notes after them."], "barrier_eV": 0.67, "each_run_with_its_scf": ["45.8 minutes on 60 vCPUs, with 44 GiB", "50.4 minutes on 60 vCPUs, with 44 GiB"], "notes_on_the_results": {"doubts": ["HSE06's gap at that k-point is only 0.33 eV in one structure, and the RPA is unsure at small gaps.", "The program warned of gap_may_close, as given below."]}}, {"method": "CCSD(T) embedded in RPA+", "program": "dft", "how": "The value in RPA+ on HSE06's orbitals, plus the change when coupled cluster with singles, doubles and perturbative triples replaces it for 48 electrons on and around 1 Fe and 4 S, in the same cell and at the same k-point. It keeps about 8 to 11 virtual natural orbitals for each occupied one, with an MP2 correction for more. The rest of the crystal stays in RPA+.", "known_error": "It wasn't checked on this sort of defect, and was no nearer than r²SCAN to other guests' measured barriers. A larger region or more virtual orbitals moved it by up to 0.03 eV in five simple closed-shell hops.", "doubts": ["Some of these results are doubtful; see the notes after them."], "barrier_eV": 1.08, "each_run_with_its_scf_and_rpa": ["136.0 minutes on 60 vCPUs, with 54 GiB", "111.6 minutes on 60 vCPUs, with 53 GiB"], "notes_on_the_results": {"doubts": ["The region's orbitals weren't clearly set apart from the rest in both structures, so the two regions may not be alike.", "It changes RPA+ by unusually much, and no larger region or basis confirmed that.", "The program warned of embedding_open_shell_cut, embedding_orbital_count_uncertain and gap_may_close, as given below."]}}], "warnings_in_those_runs": {"gap_may_close": "In an SCF for embedding: The band gap may be spurious or overestimated because this calculation uses exact exchange with too few k-points.", "correlation_precision": "With these settings, the correlated method runs partly below double precision.", "embedding_orbital_count_uncertain": "The ccsd_t region doesn't have a well-defined number of occupied orbitals, so its energy can jump between runs.", "embedding_open_shell_cut": "Energy differences, such as spin gaps, can be wrong by several tenths of an eV."}, "structures": {"about": "r²SCAN's places in the smaller cell, in Å, of the atoms near the change, at the minimum and then at the saddle, where like atoms are paired by nearness. The saddle needn't lie beside the minimum, so the arrows needn't show a single hop, and an atom's periodic image may be nearer to the guest than the place that is shown. A star marks CCSD(T)'s region.", "unit_cell_ang": [[3.153, 0.0, 0.0], [-1.577, 2.731, 0.0], [0.0, 0.0, 12.323]], "supercell_ang": [[0.0, 10.922, 0.0], [-9.459, 5.461, 0.0], [0.0, 0.0, 12.323]], "atoms": ["Fe* 0.00 0.00 0.00 → -1.22 0.53 -0.38", "S* 0.10 -0.01 -2.08 → 0.08 -0.01 -2.01", "S* -1.56 -0.98 1.09 → -1.50 -0.94 1.14", "S* 0.11 1.85 1.09 → 0.06 1.83 1.10", "S* 1.66 -0.92 1.09 → 1.66 -0.92 1.10", "S -3.05 -0.02 -2.01 → -3.04 0.01 -1.97", "S -3.07 1.80 1.08 → -3.05 1.80 1.12", "W 0.08 -0.01 2.70 → 0.09 -0.02 2.69", "S -1.47 2.71 -2.01 → -1.49 2.70 -1.98"]}, "run_times": ["r²SCAN single point, in the DFT code, 2 runs (73 atoms): 27 to 35 s each on 16 vCPUs (AMD EPYC).", "HSE06 single point, in the DFT code, 2 runs (73 atoms): 299 to 406 s each on 16 vCPUs (AMD EPYC).", "RPA+ single point on r²SCAN's orbitals, in the DFT code, 2 runs (73 atoms): 2,486 to 2,901 s each on 32 vCPUs (AMD EPYC).", "RPA+ single point on HSE06's orbitals, in the DFT code, with no result, 2 runs (73 atoms): 1,032 to 1,542 s each on 32 vCPUs (AMD EPYC).", "RPA+ single point on HSE06's orbitals, in the DFT code, 2 runs (73 atoms): 2,746 to 3,025 s each on 60 vCPUs (Intel Xeon).", "CCSD(T) within RPA+ single point on HSE06's orbitals, in the DFT code, with no result, 3 runs (73 atoms): 1,481 to 1,885 s each on 32 vCPUs (AMD EPYC).", "CCSD(T) within RPA+ single point on HSE06's orbitals, in the DFT code, 3 runs (73 atoms): 6,411 to 8,163 s each on 60 vCPUs (Intel Xeon)."]}